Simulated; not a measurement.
{"material": "Al2Y", "structure_type": "C15", "space_group": "Fd-3m (227)", "method": "Plane-wave PAW DFT, on a perfect, fully ordered crystal. r²SCAN, PBEsol and RPBE each relaxed it at 0 K within its space group, and searched its primitive cell for a lower electronic or magnetic state. Each keeps its own lattice. The main method is r²SCAN, whose lattice and moments any further method takes, with no such search. Spin–orbit coupling is left out unless it's named. Each film or square line is a flawless single crystal at 295 K, with the bulk's bands, and with walls that are assumed to scatter every electron diffusely. Grain boundaries, liners, surface states and confinement are left out, so the narrowest widths only show that model's limit. It's solved in the relaxation-time approximation, in which each state takes the transport time of the nearest patch of the Fermi surface in the bulk's full Boltzmann solution for scattering by phonons. A mean is over 192 evenly spread orientations, as for long grains in series.", "lab_check": "This model passed its lab check on elemental metals' films. With diffuse faces the main method differed from 16 measured rises in resistivity of thin single-crystal films, of 6 elemental metals and nearly all from one laboratory, by 39% on average (12 too low), where our limit for passing is 50%, and gave about half of the one magnet's. It differed from 12 less certain values by a factor of 1.5 on average. An earlier study of this model missed a stricter limit on more films. Lines are unchecked. No compound has a firm check.", "conventional_cell_by_method": {"r²SCAN": {"a_A": 7.8549}, "PBEsol": {"a_A": 7.8065}, "RPBE": {"a_A": 7.9362}}, "primitive_cell_in_r²SCAN": {"vectors_A": [[0.0, 3.9274, 3.9274], [3.9274, 0.0, 3.9274], [3.9274, 3.9274, 0.0]], "fractional_sites": [["Y", 0.25, 0.25, 0.25], ["Y", 0.0, 0.0, 0.0], ["Al", 0.625, 0.125, 0.625], ["Al", 0.625, 0.625, 0.125], ["Al", 0.125, 0.625, 0.625], ["Al", 0.625, 0.625, 0.625]]}, "largest_difference_from_a_fuller_solution_on_the_Cartesian_axes_at_5_to_20_nm_percent": {"r²SCAN": 0.5, "PBEsol": 0.6, "RPBE": 0.5, "r²SCAN with spin–orbit coupling": 0.5}, "widths_nm": [2, 3, 4, 5, 7, 10, 15, 20, 30, 50], "mean_resistivity_uohm_cm": {"r²SCAN": {"bulk": 28.1, "film": [70.5, 57.7, 50.9, 46.6, 41.4, 37.4, 34.2, 32.6, 31.0, 29.8], "line": [119.0, 89.2, 74.2, 65.1, 54.5, 46.4, 40.1, 36.9, 33.8, 31.4]}, "PBEsol": {"bulk": 34.2, "film": [77.1, 64.0, 57.0, 52.6, 47.4, 43.3, 40.1, 38.6, 37.0, 35.8], "line": [124.0, 94.7, 79.8, 70.7, 60.2, 52.2, 45.9, 42.8, 39.8, 37.5]}, "RPBE": {"bulk": 31.3, "film": [73.8, 60.9, 54.0, 49.7, 44.5, 40.5, 37.3, 35.7, 34.2, 33.0], "line": [121.0, 91.9, 76.9, 67.9, 57.3, 49.3, 43.1, 40.0, 36.9, 34.6]}, "r²SCAN with spin–orbit coupling": {"bulk": 28.1, "film": [70.5, 57.7, 50.9, 46.6, 41.4, 37.4, 34.2, 32.6, 31.0, 29.8], "line": [119.0, 89.2, 74.2, 65.1, 54.5, 46.4, 40.1, 36.9, 33.8, 31.4]}}, "least_and_most_of_the_orientations_tried_in_r²SCAN_uohm_cm": {"film": {"5 nm": [43.4, 48.3], "10 nm": [36.2, 38.2], "20 nm": [32.1, 32.9]}, "line": {"5 nm": [60.1, 66.4], "10 nm": [44.7, 47.3], "20 nm": [36.3, 37.5]}}, "by_top_face_in_r²SCAN_uohm_cm": {"(001), with the current along [110]": {"film": {"5 nm": 45.3, "10 nm": 37.2, "20 nm": 32.6}, "line": {"5 nm": 60.2, "10 nm": 44.8, "20 nm": 36.4}}, "(001), with the current at right angles to [110]": {"film": {"5 nm": 45.3, "10 nm": 37.2, "20 nm": 32.6}, "line": {"5 nm": 60.2, "10 nm": 44.8, "20 nm": 36.4}}, "(110), with the current along [1-10]": {"film": {"5 nm": 44.9, "10 nm": 36.6, "20 nm": 32.2}, "line": {"5 nm": 60.2, "10 nm": 44.8, "20 nm": 36.4}}, "(110), with the current at right angles to [1-10]": {"film": {"5 nm": 47.9, "10 nm": 38.2, "20 nm": 32.9}, "line": {"5 nm": 65.2, "10 nm": 47.1, "20 nm": 37.5}}, "(111), with the current along [10-1]": {"film": {"5 nm": 43.4, "10 nm": 36.2, "20 nm": 32.1}, "line": {"5 nm": 60.1, "10 nm": 44.7, "20 nm": 36.3}}, "(111), with the current at right angles to [10-1]": {"film": {"5 nm": 43.4, "10 nm": 36.2, "20 nm": 32.1}, "line": {"5 nm": 65.2, "10 nm": 46.3, "20 nm": 36.7}}}, "mean_resistivity_of_a_10_nm_line": {"range_across_methods_as_percent_of_their_mean": 12.0, "over_copper's_in_the_same_functional": {"r²SCAN": 5.72, "PBEsol": 6.5, "RPBE": 5.68, "r²SCAN with spin–orbit coupling": 5.72}}, "mean_resistivity_of_a_5_nm_line": {"range_across_methods_as_percent_of_their_mean": 8.4, "over_copper's_in_the_same_functional": {"r²SCAN": 4.49, "PBEsol": 4.93, "RPBE": 4.4, "r²SCAN with spin–orbit coupling": 4.49}}, "run_times": ["r²SCAN relaxation of the crystal, with a search for lower electronic states, in the DFT code (6 atoms): 38 s on 16 vCPUs (AMD EPYC).", "PBEsol relaxation of the crystal, with a search for lower electronic states, in the DFT code (6 atoms): 20 s on 32 vCPUs (AMD EPYC).", "RPBE relaxation of the crystal, with a search for lower electronic states, in the DFT code (6 atoms): 39 s on 32 vCPUs (AMD EPYC).", "r²SCAN phonons and phonon-limited resistivity, in the DFT code (6 atoms): 294 s on 32 vCPUs (AMD EPYC).", "PBEsol phonons and phonon-limited resistivity, in the DFT code (6 atoms): 175 s on 32 vCPUs (AMD EPYC).", "RPBE phonons and phonon-limited resistivity, in the DFT code (6 atoms): 199 s on 32 vCPUs (AMD EPYC).", "r²SCAN with spin–orbit coupling phonons and phonon-limited resistivity, in the DFT code (6 atoms): 671 s on 32 vCPUs (AMD EPYC)."]}